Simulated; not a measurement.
{"formula": "Na3MoH8", "space_group": "I-42m", "property": "Bader charges", "method": {"name": "r²SCAN, with Bader's analysis of the density", "program": "our DFT code", "known_error": "In our tests on over 100 crystals, our DFT code's and VASP's mean charges of an element differed by 0.01 e in the median, and by about 0.3 e at most, in perchlorates, where our DFT code's match a calculation with all the electrons."}, "notes": ["Sites are numbered by element in the order of the structure's list, and are given only where an element's atoms differ by 0.05 e or more.", "A Bader charge is not an oxidation state: in a salt it's usually smaller, and in an alloy it also counts how the atoms share the space.", "Our own script averages the atoms' charges, and gives any maximum of the density on a bond between two like atoms of a non-metal or metalloid to those atoms.", "The remaining notes are on the crystal's structure and ground state.", "r²SCAN can choose the wrong magnetic order, or give one to a crystal that really has none."], "caution": "The crystal's structure or ground state is in some doubt; see the notes after the results.", "structure": {"cell": {"a": 5.554, "c": 8.073}, "sites": [["Na", "2a", 0, 0, 0], ["Na", "4d", 0, 0.5, 0.25], ["Mo", "2b", 0, 0, 0.5], ["H", "8i", 0.122, 0.122, 0.3201], ["H", "8i", 0.2197, 0.2197, 0.5589]], "relaxed_in": "r²SCAN", "starting_structure": "a calculated one from the Alexandria database"}, "values": {"mean_charges_e": {"Na": 0.86, "Mo": 1.4, "H": -0.5}, "charges_of_unlike_sites_e": {"H1": -0.46, "H2": -0.54}, "mean_basin_volumes_Å3": {"Na": 9.7, "Mo": 13.7, "H": 10.2}}, "ground_state": {"method": "r²SCAN", "program": "our DFT code", "energy_above_hull_meV_per_atom": 0, "magnetic_order": "antiferromagnetic"}, "notes_on_the_results": {"notes": ["The remaining notes are on the crystal's structure and ground state.", "Without a U, the gap in r²SCAN of a compound with moments on an open d shell can be several times too narrow."]}, "run_times": {"this_property": ["Our DFT code, r²SCAN single point with Bader charges (24 atoms, 216 k-points, spin-polarised): 41 s on 16 vCPUs (AMD EPYC)."]}}